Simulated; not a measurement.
{"formula": "AgSc5Te8", "space_group": "F-43m", "property": "spin–orbit splittings at the band edges", "method": {"name": "r²SCAN with spin–orbit coupling", "program": "dft", "known_error": "In our tests on 11 semiconductors with no atom heavier than tellurium, r²SCAN's split-off energies were typically 5% under the measured ones (in Carrier and Wei, arXiv:cond-mat/0403409), while its gaps are usually too narrow, and its spin splittings have had only one test against measurement (Sakano et al., arXiv:1205.3005)."}, "notes": ["The bands, and so the gap, were made self-consistent with spin–orbit coupling, with no atom moved.", "The remaining notes are on the crystal's structure and ground state.", "r²SCAN+rVV10 puts Cu's and Ag's filled d levels too high, so such a compound's gap is typically 0.6 to 1.1 eV too narrow, and can close.", "With spin–orbit coupling a gap in r²SCAN+rVV10 is usually too narrow, so it needn't be nearer the real one than the gap without."], "values": {"r²SCAN_gap_without_the_coupling_eV": 0.99, "r²SCAN_gap_with_the_coupling_eV": 0.79, "valence_top_at": "Γ", "conduction_bottom_at": "Γ", "valence_split_off_energy_eV": 0.65, "valence_spin_splitting_meV": 0, "conduction_spin_splitting_meV": 0, "conduction_spin_splitting_coefficient_α_eV_Å": "under 0.05"}, "structure": {"cell": {"a": 12.068}, "sites": [["Ag", "4a", 0, 0, 0], ["Sc", "4c", 0.25, 0.25, 0.25], ["Sc", "16e", 0.6305, 0.6305, 0.6305], ["Te", "16e", 0.3831, 0.3831, 0.3831], ["Te", "16e", 0.8686, 0.8686, 0.8686]], "relaxed_in": "r²SCAN+rVV10", "starting_structure": "a calculated one from the Alexandria database"}, "ground_state": {"method": "r²SCAN+rVV10", "program": "dft", "energy_above_hull_meV_per_atom": 65, "magnetic_order": "none"}, "notes_on_the_results": {"notes": ["Without the coupling, the valence edge at Γ is a threefold level. With it, the edge there is fourfold, counting spins, and a twofold level lies 650 meV lower, which is the split-off energy.", "Without the coupling, the conduction edge isn't a threefold level that lies clear of the other bands, so it gets no split-off energy.", "Spins at the valence edge: the band's two branches lie within 1 meV of each other. At Γ the level is fourfold, or nearly, so no one linear coefficient describes it.", "Spins at the conduction edge: the band's two branches lie within 1 meV of each other. Near Γ they have no splitting that is linear in k, or one with a coefficient under 0.05 eV Å."]}, "run_times": {"this_property": ["r²SCAN single point, 2 runs (14 atoms): 10 s (3×3×3 k-mesh) and 20 s (5×5×5 k-mesh) on 4 vCPUs (AMD EPYC).", "r²SCAN single point with band energies, 2 runs (14 atoms, 4×4×4 k-mesh): 16 s (bands at 2 k-points) and 42 s (bands at 32 k-points) on 4 vCPUs (AMD EPYC).", "r²SCAN+SOC single point with band energies (14 atoms, 4×4×4 k-mesh, with a search for the band edges over many further k-points): 54 s on 16 vCPUs (AMD EPYC).", "Together these used 20 vCPU-minutes."]}}